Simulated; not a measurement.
{"formula": "Nb6FeCo", "space_group": "Pm-3", "property": "relaxed structure and formation energy", "method": {"name": "r²SCAN", "program": "dft", "known_error": "On magnetic metals in our tests, it missed measured formation enthalpies by 0.08 eV per atom and volumes by 2% on average. Its competing phases and elements may have used any of our builds. Put on one zero, their energies agreed within 0.13 meV per atom in nine of ten, but about one magnetic run in fifty ended in another state."}, "notes": ["A learned potential took the relaxation's first steps, and DFT finished it. No distortion of lower symmetry was looked for, except any that an order of spins or orbitals brings, so the crystal may be unstable against one.", "The hull is built from a list of measured and predicted phases of these elements, in the same method. Most of those were relaxed by a learned potential and then loosely by DFT, which in a few left the potential's cell as it was.", "In our tests the cohesive energies of 22 transition metals missed by 0.4 eV per atom on average, and a compound carries its elements' errors in proportion.", "The states at the Fermi level are averaged over about 0.1 eV.", "The formation energy is relative to bcc Nb, ferromagnetic bcc Fe and ferromagnetic fcc Co (lower in r²SCAN than its usual form).", "Our list of phases has no other structure of this formula, so none was compared.", "r²SCAN puts the magnetic metals Cr, Fe and Co too low in energy beside many of their compounds, so one that has been made can seem unstable, most of all where that element is among its competing phases. In our tests, the formation energies of CoSb, Co₂P, Zr₂Co, HfCo₂, FeGe, FeSi and Cr₃Si lay about 0.1 to 0.2 eV per atom above measured ones, but those of Pt's alloys with Cr or Fe (CrPt₃, FePt, FePt₃ and Fe₃Pt) lay about as far below.", "r²SCAN can give a metal moments that are too large, or that the real one lacks, and can choose the wrong order."], "values": {"formation_energy_eV_per_atom": 0.009, "energy_above_hull_meV_per_atom": 64, "cohesive_energy_eV_per_atom": 5.99, "band_gap_eV": 0.0, "states_at_fermi_level_per_eV_per_atom": 0.92, "unenhanced_sommerfeld_coefficient_mJ_per_K2_per_mol_of_atoms": 2.17, "density_g_per_cm3": 8.48, "volume_Å3_per_atom": 16.46, "magnetic_order": "antiferromagnetic", "kind_of_order_is_decided_in_this_method": true, "net_moment_μB_per_formula_unit": 0.0, "dimensions_of_bonding": 3, "is_polar": false, "nearest_neighbours_Å": {"Nb–Nb": 2.54, "Nb–Co": 2.84, "Nb–Fe": 2.84}, "neighbours": {"Nb": "10 Nb (2 at 2.54 and 8 at 3.12 Å), 2 Co at 2.84 Å and 2 Fe at 2.84 Å", "Co": "12 Nb at 2.84 Å [icosahedron]", "Fe": "12 Nb at 2.84 Å [icosahedron]"}, "lowest_mixture_of_other_formulas": [{"formula": "Nb", "share_of_atoms": 0.75}, {"formula": "FeCo", "space_group": "Pm-3m", "share_of_atoms": 0.25, "formation_energy_eV_per_atom": -0.219, "structure_is_from": "the Materials Project"}], "energy_above_that_mixture_meV_per_atom": 64}, "structure": {"cell": {"a": 5.087}, "sites": [["Nb", "6f", 0.25, 0, 0.5], ["Co", "1a", 0, 0, 0], ["Fe", "1b", 0.5, 0.5, 0.5]], "relaxed_in": "r²SCAN", "before_relaxation": {"source": "a guess, made by putting other elements into a structure that a learned potential had relaxed, and scaling its cell", "space_group": "Pm-3", "cell": {"a": 5.071}, "sites": [["Nb", "6f", 0.2504, 0, 0.5], ["Co", "1a", 0, 0, 0], ["Fe", "1b", 0.5, 0.5, 0.5]]}}, "run_times": {"relaxation_and_ground_state": ["The learned potential PET-OMat, first guess at the structure, which DFT may not use (8 atoms): 11 s on 4 vCPUs (AMD EPYC).", "r²SCAN single point, 6 runs: from 8 s (8 atoms, 432 k-points, light settings) to 33 s (16 atoms, 6×6×6 k-mesh, spin-polarised, light settings) on 4 vCPUs (AMD EPYC), summing to 1.7 min.", "r²SCAN single point, 6 runs (spin-polarised): from 22 s (16 atoms, 216 k-points, light settings) to 2.4 min (32 atoms, 216 k-points) on 16 vCPUs (AMD EPYC), summing to 4.5 min.", "r²SCAN relaxation, 2 runs (spin-polarised, 4 steps): 10 s (8 atoms, 432 k-points) and 54 s (32 atoms, 72 k-points) on 16 vCPUs (AMD EPYC).", "r²SCAN single point with band energies (16 atoms, 432 k-points, bands at 54 k-points, spin-polarised): 41 s on 16 vCPUs (AMD EPYC).", "Together these used 1.8 vCPU-hours."]}}